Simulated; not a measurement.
{"formula": "LuCu5", "space_group": "F-43m", "property": "electric field gradients and quadrupole couplings", "method": {"name": "r²SCAN", "program": "our DFT code", "known_error": "In our tests on 74 crystals, 83 quadrupole couplings of various elements lay typically 10% from the measured ones, and within 25% four times in five, though small ones can be far off."}, "notes": ["The gradients are for atoms at rest. Vzz is the tensor's principal value of largest size. A coupling is the size of eQVzz/h, for the isotope's tabulated quadrupole moment Q (Stone, IAEA, INDC(NDS)-0833, 2021). A site's number counts its element's sites in the structure's order.", "Spin–orbit coupling is left out, which can move the gradients at and beside Lu. In our tests it moved some heavy elements' by next to nothing, and Bi's in Bi₂Se₃ by over half."], "values": {"sites": {"Lu": {"Vzz_1e21_V_per_m2": 0.0}, "Cu1": {"Vzz_1e21_V_per_m2": 0.0}, "Cu2": {"Vzz_1e21_V_per_m2": -4.21, "asymmetry": 0.0, "Vzz_axis": "along ⟨111⟩", "isotope": "63Cu", "quadrupole_coupling_size_MHz": 22.4, "highest_NQR_line_MHz": 11.2}}}, "structure": {"cell": {"a": 6.906}, "sites": [["Lu", "4a", 0, 0, 0], ["Cu", "4c", 0.25, 0.25, 0.25], ["Cu", "16e", 0.624, 0.624, 0.624]], "relaxed_in": "r²SCAN", "starting_structure": "a calculated one from the Materials Project"}, "ground_state": {"method": "r²SCAN", "program": "our DFT code", "energy_above_hull_meV_per_atom": 0, "magnetic_order": "none"}, "notes_on_the_results": {"notes": ["By Löwdin's projections, Cu2's d orbitals hold 9.74 electrons, and dxy + dx²−y² − (dxz + dyz)/2 − dz² is 0.00, with z along the axis of Vzz. These counts move charge from anions to cations, so they compare only between sites with like neighbours, and to about 0.03 electron. A positive imbalance makes Vzz more positive, but uneven p orbitals, which aren't counted, often outweigh it.", "The remaining notes are on the crystal's structure and ground state.", "An estimate puts this formula's other structure higher. It rests on a stored DFT result in VASP's r²SCAN, shifted by a fit to the scale of our DFT code's r²SCAN. Only the shift depends on a structure that a learned potential relaxed."]}, "run_times": {"this_property": ["Our DFT code, r²SCAN single point with electric field gradients, 2 runs (6 atoms): 17 s (13×13×13 k-mesh) and 29 s (17×17×17 k-mesh) on 4 vCPUs (AMD EPYC).", "Our DFT code, r²SCAN single point (6 atoms, 10×10×10 k-mesh): 16 s on 4 vCPUs (AMD EPYC).", "Together these used 4.1 vCPU-minutes."]}}